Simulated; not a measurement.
{"formula": "Rb3FeO3", "space_group": "C2/m", "property": "dielectric response", "method": {"name": "r²SCAN+U (U = 2.5 eV on Fe) finite displacements for the vibrations and the Born charges, by forces and Berry phases, and HSE06 perturbation theory for the electronic permittivity, at 0 K, in its magnetic order", "program": "dft", "known_error": "In our tests of this method on magnetic insulators in which HSE06 gave a value, most of them with a U, the electronic permittivity was typically 5% from the measured one (12 crystals, whose mean errors reached 10%), and the static one typically 7% (15, many measured at room temperature, whose mean errors reached 21%)."}, "notes": ["Perturbation theory here doesn't take r²SCAN with spin, so the electronic permittivity is HSE06's, on the same structure.", "The indices and the reflectance, at normal incidence, hold well below the gap and above the vibrations, and the polarisability is by Clausius and Mossotti's relation. A single permittivity is a mean over directions, and the single index and the reflectance follow from the mean electronic permittivity. The principal indices are listed lowest first, and the birefringence is their spread.", "Tensors have x along a and y in the plane of a and b, and a Born tensor is that of the atom at its site's listed position, with a row for each direction of the field. An element's sites are numbered in the structure's order.", "The listed frequencies are harmonic, at Γ and transverse, with each degenerate set given once. Stability away from Γ wasn't calculated.", "The remaining notes are on the crystal's structure and ground state.", "In our tests on oxides, the gap in r²SCAN with a U missed measured ones by 0.5 eV on average, and was about as often too wide as too narrow.", "r²SCAN+U can choose the wrong magnetic order, or give one to a crystal that really has none."], "values": {"static_permittivity": 9.16, "electronic_permittivity": 2.99, "ionic_permittivity": 6.17, "refractive_index": 1.73, "principal_refractive_indices": [1.661, 1.734, 1.792], "birefringence": 0.131, "reflectance_below_the_gap": 0.071, "electronic_polarisability_Å3_per_formula_unit": 13.5, "static_permittivity_tensor": [[8.2, 0, 0.27], [0, 10.4, 0], [0.27, 0, 8.87]], "electronic_permittivity_tensor": [[2.98, 0, 0.23], [0, 3.01, 0], [0.23, 0, 2.99]], "born_charges_e": [{"site": "Rb1", "mean": 1.25, "tensor": [[1.11, 0, 0], [0, 1.31, 0], [-0.06, 0, 1.33]]}, {"site": "Rb2", "mean": 1.17, "tensor": [[1.23, 0, -0.07], [0, 1.25, 0], [0, 0, 1.03]]}, {"site": "Rb3", "mean": 1.23, "tensor": [[1.45, 0, 0], [0, 0.97, 0], [-0.02, 0, 1.27]]}, {"site": "Fe", "mean": 2.16, "tensor": [[2.01, 0, 0.81], [0, 2.29, 0], [0.8, 0, 2.18]]}, {"site": "O1", "mean": -1.84, "tensor": [[-2.17, 0, 0.01], [0, -1.15, 0], [-0.03, 0, -2.2]]}, {"site": "O2", "mean": -1.98, "tensor": [[-1.81, -0.5, -0.38], [-0.38, -2.33, -0.38], [-0.35, -0.48, -1.8]]}], "infrared_active_frequencies_cm-1": [50, 72, 76, 84, 94, 110, 115, 127, 148, 189, 202, 242, 269, 303, 467, 486, 575, 594], "permittivity_that_each_adds": [0.17, 0.21, 1.15, 0.35, 0.3, 0.38, 0.26, 0.94, 0.74, 0.27, 0.0, 0.24, 0.29, 0.08, 0.24, 0.25, 0.24, 0.07], "other_optical_frequencies_cm-1": [43, 56, 71, 72, 85, 90, 91, 108, 126, 130, 153, 153, 222, 230, 235, 262, 327, 398, 548, 566, 633], "highest_polar_longitudinal_frequency_cm-1": 645}, "structure": {"cell": {"a": 7.442, "b": 11.499, "c": 6.794, "beta": 103.62}, "sites": [["Rb", "4g", 0, 0.1899, 0], ["Rb", "4h", 0, 0.2632, 0.5], ["Rb", "4i", 0.3725, 0, 0.1524], ["Fe", "4i", 0.1643, 0, 0.6449], ["O", "4i", 0.0965, 0, 0.3481], ["O", "8j", 0.2144, 0.3672, 0.2351]], "relaxed_in": "r²SCAN+U (U = 2.5 eV on Fe)", "starting_structure": "a calculated one from the Materials Project"}, "ground_state": {"method": "r²SCAN+U", "program": "dft", "energy_above_hull_meV_per_atom": 0, "magnetic_order": "antiferromagnetic"}, "notes_on_the_results": {"notes": ["Of the 6.17 that the ions add to the mean permittivity, 1.15 comes from the vibration at 76 cm⁻¹ (kinetic energy 65% Rb, 18% O and 17% Fe), 0.94 from that at 127 cm⁻¹ (57% Rb, 22% Fe and 21% O) and 0.74 from that at 148 cm⁻¹ (46% Rb, 31% Fe and 23% O). The lowest vibration that adds 0.1 or more is at 50 cm⁻¹ (97% Rb), and adds 0.17. The polar vibrations' mean frequency, weighted by what each adds and taken over inverse squares, is 106 cm⁻¹.", "The lowest optical vibration's kinetic energy is 99% Rb, and the highest one's 91% O.", "The structure's symmetry forbids piezoelectricity.", "For comparison, the crystal was relaxed again and calculated wholly in PBEsol, with a U of 3.5 eV on Fe. Its volume there is 2.2% smaller. Its gap on the k-mesh is then 2.09 eV. That gives a mean electronic permittivity of 3.46 and a static one of 10.4, with the lowest vibration at 43 cm⁻¹. That relaxation, and any run in PBEsol with phonons or Berry phases, count in this record's times, but not in its values."]}, "run_times": {"this_property": ["r²SCAN+U finite-difference Γ-point phonons with their ground state (14 atoms, 60 k-points, spin-polarised): 96 s on one H100 GPU.", "r²SCAN+U single point with Berry-phase polarisation, 25 runs (14 atoms, 5×5×5 k-mesh, spin-polarised): 16 to 37 s each on 16 vCPUs (AMD EPYC), summing to 10 min.", "HSE06 single point (14 atoms, 16 k-points, spin-polarised): 32 s on 16 vCPUs (AMD EPYC).", "HSE06 DFPT permittivity and Born charges with their ground state (14 atoms, 16 k-points, further k-points of its own for the field's response, spin-polarised): 2.6 min on 32 vCPUs (AMD EPYC).", "PBEsol+U single point, 2 runs (14 atoms, spin-polarised): 23 s (36 k-points) and 65 s (150 k-points) on 4 vCPUs (Intel Xeon 6975P-C).", "PBEsol+U relaxation (14 atoms, 36 k-points, spin-polarised, 5 steps): 24 s on 4 vCPUs (Intel Xeon 6975P-C).", "PBEsol+U single point with band energies, 2 runs (14 atoms, 150 k-points, spin-polarised): 25 s (bands at 5 k-points) and 4.0 min (bands at 64 k-points) on 4 vCPUs (AMD EPYC).", "PBEsol+U DFPT Γ-point phonons, permittivity and Born charges with their ground state (14 atoms, 60 k-points, further k-points of its own for the field's response, spin-polarised): 1.9 min on 16 vCPUs (AMD EPYC).", "Together these used 5.2 vCPU-hours and 96 s of an H100."]}}